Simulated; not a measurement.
{"formula": "PuI2Cl6", "space_group": "C2/c", "property": "electric field gradients and quadrupole couplings", "method": {"name": "r²SCAN+rVV10", "program": "dft", "known_error": "In our tests on 74 crystals, none a known magnet or with a U, 83 quadrupole couplings lay typically 10% from the measured ones, but small ones can be far off, and in four salts with nearly degenerate d orbitals Fe's Mössbauer splittings were mostly 1.6 to 3 times too large."}, "notes": ["The gradients are for atoms at rest. Vzz is the tensor's principal value of largest size. A coupling is the size of eQVzz/h, for the isotope's tabulated quadrupole moment Q (Stone, IAEA, INDC(NDS)-0833, 2021). A site's number counts its element's sites in the structure's order.", "Spin–orbit coupling is left out, which can move the gradients at and beside Pu and I. In our tests it moved some heavy elements' by next to nothing, and Bi's in Bi₂Se₃ by over half.", "The gradients are those of the magnetic state, whose order, uneven filling of the orbitals or slight distortion can give a site a gradient or an asymmetry that the structure's symmetry forbids. Where it makes a site's atoms differ, the largest is given. An NQR line leaves out the hyperfine field of that order, which would split it.", "The remaining notes are on the crystal's structure and ground state.", "A partly filled 5f shell has several states in r²SCAN, and a calculation can end in one that is up to 0.1 eV per atom above the lowest, with another gap and another ranking of the magnetic orders.", "r²SCAN puts the filled 5f levels of plutonium too high and the empty ones too low, so the real gap may be much wider than r²SCAN's, as it was by 1.5 to 2 eV in our tests of three dioxides.", "r²SCAN+rVV10 can choose the wrong magnetic order, or give one to a crystal that really has none."], "caution": "The crystal's structure or ground state is in some doubt; see the notes after the results.", "structure": {"cell": {"a": 14.333, "b": 12.103, "c": 7.688, "beta": 113.37}, "sites": [["Pu", "4e", 0, 0.0776, 0.25], ["I", "8f", 0.1386, 0.4981, 0.4836], ["Cl", "8f", 0.1019, 0.0737, 0.63], ["Cl", "8f", 0.1185, 0.2195, 0.223], ["Cl", "8f", 0.1367, 0.3606, 0.7355]], "relaxed_in": "r²SCAN+rVV10", "starting_structure": "a calculated one from the Alexandria database"}, "values": {"sites": {"Pu": {"Vzz_1e21_V_per_m2": null}, "I": {"Vzz_1e21_V_per_m2": 190, "asymmetry": 0.01, "isotope": "127I", "quadrupole_coupling_size_MHz": 3163, "highest_NQR_line_MHz": 949}, "Cl1": {"Vzz_1e21_V_per_m2": -5.65, "asymmetry": 0.72, "Vzz_axis": "at 88° to its shortest bond (to Pu)", "isotope": "35Cl", "quadrupole_coupling_size_MHz": 11.2, "highest_NQR_line_MHz": 6.04}, "Cl2": {"Vzz_1e21_V_per_m2": 4.23, "asymmetry": 0.65, "Vzz_axis": "at 25° to its shortest bond (to Pu)", "isotope": "35Cl", "quadrupole_coupling_size_MHz": 8.36, "highest_NQR_line_MHz": 4.46}, "Cl3": {"Vzz_1e21_V_per_m2": -22.1, "asymmetry": 0.39, "Vzz_axis": "at 89° to its shortest bond (to I)", "isotope": "35Cl", "quadrupole_coupling_size_MHz": 43.6, "highest_NQR_line_MHz": 22.3}}}, "ground_state": {"method": "r²SCAN+rVV10", "program": "dft", "energy_above_hull_meV_per_atom": 82, "magnetic_order": "ferromagnetic", "kind_of_order_is_decided_in_this_method": false}, "notes_on_the_results": {"notes": ["In 10²¹ V/m², Vzz comes out as −29.7 (asymmetry 0.54) at Pu. That isn't given as a value, since the f shell may be partly filled, and this calculation can't be relied on for which of its orbitals are filled.", "By Löwdin's projections, Cl1's p orbital along the axis of Vzz holds 1.83 electrons, and the two across it 1.73 each on average; Cl2's p orbital along the axis of Vzz holds 1.71 electrons, and the two across it 1.79 each on average; Cl3's p orbital along the axis of Vzz holds 1.98 electrons, and the two across it 1.61 each on average. These counts move charge from anions to cations, so they compare only between sites with like neighbours, and to about 0.03 electron. In our tests such counts followed large changes of a gradient, but not always those of about 10%.", "The remaining notes are on the crystal's structure and ground state.", "The crystal's relaxation moved far from the starting structure.", "The ground state's moments on plutonium are the spins alone, without the orbital moments that spin–orbit coupling brings. The real moments on plutonium, and their order, may be quite different, or they may vanish.", "The magnetic order is undecided, since the lowest states are too close to rank with confidence."]}, "run_times": {"this_property": ["r²SCAN+rVV10 single point with electric field gradients, 2 runs (18 atoms, spin-polarised): 3.7 min (144 k-points) and 4.0 min (320 k-points) on 16 vCPUs (Intel Xeon).", "r²SCAN+rVV10 single point (18 atoms, 160 k-points, spin-polarised): 5.4 min on 16 vCPUs (Intel Xeon).", "Together these used 3.5 vCPU-hours."]}}